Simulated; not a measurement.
{"subject": "A step of wet etching: the Si–O bond of Si(OH)₃–OSi(OH)₃, attacked in water by H₃PO₄, with 4 further water molecules", "context": "The cluster is a free molecule that stands for one site of SiO₂, with no lattice to hold it. The etchant is met in hot phosphoric acid. Clusters and etchants are crossed systematically, so this needn't be a workable etch, and one step's rate isn't a film's etch rate.", "cluster_smiles": "O[Si](O)(O)[O:2][Si:1](O)(O)O", "etchant_smiles": "[OH:3]P(O)(O)=O", "numbered_atoms": "1 is the centre, 2 leaves it, and 3 or an atom like it attacks. Protons on N, O, S and halogens are free to move, so the names are of the starting forms.", "total_charge": 0, "method": {"search": "A learned potential (OrbMol-v2), with a correction for the solvent that we fitted to DFT, searched at random for the complexes, intermediates and saddles, with protons passing directly or by way of the other molecules. It kept only paths on which the named etchant breaks the named bond, though a water may bind the centre too, and which leave the cluster's other bonds whole. So an attack by another of the molecules, on another bond or on a capping group may be faster. Most of that search ran on a quicker network that we taught to copy the potential, which then refined the lowest. All structures are closed shells, so no path by way of radicals, or of the solid's own electrons and holes, was searched.", "structures_and_vibrations": "B3LYP-D4 in PySCF, in a C-PCM continuum of water with SMD's radii (but at least 2 Å for metals), then converged the lowest candidates, followed each saddle downhill to both its ends by relaxations in short steps, and gave the vibrations, by differences of its forces. Its basis is def2-SVP on H to F, and def2-TZVP on heavier atoms without the main groups' f functions, with diffuse functions on N, chalcogens and halogens. Every structure, vibration and energy here is from DFT or beyond. ", "energies": "Final energies are single points by PySCF, in the def2-TZVPD basis with density fitting, in SMD's continuum of water at 25 °C, with SMD18's radii for Br and I and at least 2 Å for each metal. Elements past Kr have def2's scalar-relativistic core potentials, and there is no other relativity, no spin–orbit coupling and no counterpoise correction. The second continuum is C-PCM, with 1.2 times the van der Waals radii (1.32 Å for H, and at least 2.4 Å for metals) and no surface tensions. The values in a vacuum are on the same structures. There most ions with two or more negative charges don't bind their last electrons, which only the basis holds in. CCSD(T) is a composite estimate of its basis limit in a vacuum, with ωB97M-V's solvation energy added: Hartree–Fock in quadruple zeta, MP2's correlation extrapolated from triple and quadruple zeta (both by PySCF), and Psi4's DLPNO-CCSD(T) less its local MP2 in triple zeta, with its normal cut-offs, but for a tight one on pairs and looser ones on triples. The bases are jun-cc-pV(n+d)Z for H, B to F and Al to Cl, cc-pwCVnZ for the d block, and aug-cc-pwCVnZ less its highest diffuse shell for the heavier p block, with core potentials from Cu on. The d block's outer cores and the heavier p block's d shells are correlated, and other cores are frozen. On 14 small reactions of ours, the local approximation was 0.014 eV (0.6% of their mean size) from canonical CCSD(T) on average, and at most 0.04 eV (3%), and bound every complex a little too weakly.", "charges_and_bond_orders": "Charges, Wiberg's bond orders (both in intrinsic atomic orbitals) and frontier levels are ωB97M-V's in SMD. Atoms are numbered by their lines in that point's own structure, and angles are in degrees.", "free_energies": "A free energy adds to each method's energy the zero-point and thermal terms of a rigid rotor and harmonic oscillator, with Grimme's free-rotor entropy for soft modes, at 1 mol/L. Each state is the lowest arrangement that was found for it, with no symmetry number or entropy of conformers, so values are for one bond. Changes of conformer and of hydrogen bonds, the moves of protons away from an intermediate's centre or within the reactants' and products' complexes, and a metal's uptake of water are all taken to be fast.", "barriers_and_rates": "The barrier is the largest rise in free energy along the path, from the separate reactants, their complex, or any intermediate that is reached before that rise's top. B3LYP-D4, with estimated thermal terms, judges which minima off the path are so reached. But where such a minimum seemed deep enough to raise the barrier, and its way in lay within about 30 kJ/mol of that top, ωB97M-V at 25 °C settles it for all methods. Every method's barrier is along the path that is lowest by ωB97M-V, which needn't be its own lowest. Rates are Eyring's, with no tunnelling or recrossing. The continuum is that of pure water at 25 °C at every temperature, which is a rough stand-in for a hot or concentrated bath, and its own entropy is counted in the energy. Bringing molecules together costs a gas's entropy here, so a barrier from the separate reactants probably grows too fast with temperature, by roughly 15 kJ/mol in 100 K, and these rates give no reliable activation energy."}, "known_errors": "These calculations missed their check against measurements, in every method. On 31 measured rates of molecules in water, ωB97M-V's barriers are 13 kJ/mol (17%) off on average, which is over a hundredfold in rate. It orders 49 of 53 clearly different pairs of molecules' rates rightly, but its differences are about as far off as the measured ones are large. Against 19 etch rates of Si, Ge and their compounds, each taken as one site's barrier, it's 27 kJ/mol (30%) off, and orders only 16 of 21 clear pairs rightly, so it doesn't predict selectivities. Its 22 activation energies are 30 kJ/mol (51%) too low on average. No molecule tested an oxidation, fluoride's attack on Si, or any bond of Si or Ge but Si–O, and nothing tested HfO₂, ZrO₂, a low-k film or any III–V compound but AlN. For Si–O bonds, ωB97M-V's barriers are 13 kJ/mol (19%) too high on average for four methylsiloxanes with H₃O⁺ and OH⁻, but 30 (30%) too low against six etch rates of silica. In our own tests, three new searches in place of the one, with an earlier and less thorough way of following them up, moved 102 barriers by 4 kJ/mol (6%) on average, 13 of them by over 10, and by at most 26. Converging and vibrating the structures again in a triple-zeta basis on every atom moved 21 smaller cases' barriers by 1.2 kJ/mol (1.4%) on average, and by at most 4. The forces leave out the grid's response. Adding it, on a finer grid, moved 34 structures' free energies by 0.3 kJ/mol on average (0.4% of a typical barrier), and by at most 3.", "separate_reactants": {"about": "The zero of every level is the cluster alone at 1 mol/L, and the etchant together with its waters at 1 mol/L, each in the continuum.", "cluster": {"centre": "Si6", "centre's_charge": 1.98, "centre's_neighbours": [{"atoms": "Si6–O5", "group": "O(Si), which leaves", "length_ang": 1.624, "bond_order": 0.7, "charge": -1.03, "hydrogen_bonds_accepted": 0}, {"atoms": "Si6–O7", "group": "OH", "length_ang": 1.631, "bond_order": 0.75, "charge": -0.92, "hydrogen_bonds_accepted": 0, "angle_from_the_leaving_atom": 113}, {"atoms": "Si6–O8", "group": "OH", "length_ang": 1.633, "bond_order": 0.75, "charge": -0.92, "hydrogen_bonds_accepted": 0, "angle_from_the_leaving_atom": 106}, {"atoms": "Si6–O9", "group": "OH", "length_ang": 1.634, "bond_order": 0.76, "charge": -0.92, "hydrogen_bonds_accepted": 0, "angle_from_the_leaving_atom": 110}], "highest_filled_eV": -11.518, "lowest_empty_eV": 0.468}, "etchant_with_its_waters": {"molecules": "H₃PO₄ + 4 H₂O", "highest_filled_eV": -11.133}}, "mechanism": "associative: the centre takes a new group, and the bond breaks afterwards", "lowest_path_found": [{"point": "the reactants' complex", "molecules": "Si₂H₆O₇ + H₂PO₄⁻ + H₃O⁺ + 3 H₂O", "free_energy_at_25_C_kJ_per_mol": {"PBE0-D3(BJ)": -1.6, "r²SCAN-D4": -3.4, "LC-ωPBE-D3(BJ)": 11.5}, "energy_without_thermal_terms_by_ωB97M-V_kJ_per_mol": -68.0, "centre": "Si6", "centre's_charge": 1.95, "centre's_neighbours": [{"atoms": "Si6–O5", "group": "O(Si), which leaves", "length_ang": 1.631, "bond_order": 0.69, "charge": -1.02, "hydrogen_bonds_accepted": 0}, {"atoms": "Si6–O7", "group": "OH", "length_ang": 1.623, "bond_order": 0.79, "charge": -0.94, "hydrogen_bonds_accepted": 0, "angle_from_the_leaving_atom": 112}, {"atoms": "Si6–O8", "group": "OH", "length_ang": 1.641, "bond_order": 0.73, "charge": -0.91, "hydrogen_bonds_accepted": 1, "angle_from_the_leaving_atom": 110}, {"atoms": "Si6–O9", "group": "OH", "length_ang": 1.631, "bond_order": 0.76, "charge": -0.91, "hydrogen_bonds_accepted": 0, "angle_from_the_leaving_atom": 104}]}, {"point": "saddle 1", "what": "Between the two ends of its descents, Si6–O14 forms and H35 moves from O18 to O7.", "unstable_mode_per_cm": "146i", "that_mode_mostly_changes": ["Si6–O14"], "free_energy_at_25_C_kJ_per_mol": {"PBE0-D3(BJ)": 54.5, "r²SCAN-D4": 48.5, "LC-ωPBE-D3(BJ)": 58.8}, "energy_without_thermal_terms_by_ωB97M-V_kJ_per_mol": -17.8, "centre": "Si6", "centre's_charge": 1.92, "centre's_neighbours": [{"atoms": "Si6–O5", "group": "O(Si), which leaves", "length_ang": 1.626, "bond_order": 0.71, "charge": -1.02, "hydrogen_bonds_accepted": 0}, {"atoms": "Si6–O7", "group": "OH", "length_ang": 1.697, "bond_order": 0.62, "charge": -0.85, "hydrogen_bonds_accepted": 1, "angle_from_the_leaving_atom": 97}, {"atoms": "Si6–O8", "group": "OH", "length_ang": 1.64, "bond_order": 0.76, "charge": -0.91, "hydrogen_bonds_accepted": 0, "angle_from_the_leaving_atom": 120}, {"atoms": "Si6–O9", "group": "OH", "length_ang": 1.662, "bond_order": 0.7, "charge": -0.87, "hydrogen_bonds_accepted": 1, "angle_from_the_leaving_atom": 116}, {"atoms": "Si6–O14", "group": "O(P)", "length_ang": 2.29, "bond_order": 0.21, "charge": -1.03, "hydrogen_bonds_accepted": 0, "angle_from_the_leaving_atom": 84}], "other_changing_bonds": [{"atoms": "O7–H35", "length_ang": 1.476, "bond_order": 0.2}, {"atoms": "O18–H35", "length_ang": 1.04, "bond_order": 0.62}]}, {"point": "intermediate 1", "what": "an adduct", "molecules": "Si₂H₉PO₁₁ + 4 H₂O", "free_energy_at_25_C_kJ_per_mol": {"PBE0-D3(BJ)": 29.8, "r²SCAN-D4": 25.5, "LC-ωPBE-D3(BJ)": 30.7}, "energy_without_thermal_terms_by_ωB97M-V_kJ_per_mol": -52.2, "centre": "Si6", "centre's_charge": 1.89, "centre's_neighbours": [{"atoms": "Si6–O5", "group": "O(Si), which leaves", "length_ang": 1.642, "bond_order": 0.67, "charge": -1.03, "hydrogen_bonds_accepted": 0}, {"atoms": "Si6–O7", "group": "OH₂", "length_ang": 1.963, "bond_order": 0.36, "charge": -0.7, "hydrogen_bonds_accepted": 0, "angle_from_the_leaving_atom": 86}, {"atoms": "Si6–O8", "group": "OH", "length_ang": 1.643, "bond_order": 0.76, "charge": -0.93, "hydrogen_bonds_accepted": 0, "angle_from_the_leaving_atom": 120}, {"atoms": "Si6–O9", "group": "OH", "length_ang": 1.665, "bond_order": 0.71, "charge": -0.89, "hydrogen_bonds_accepted": 1, "angle_from_the_leaving_atom": 115}, {"atoms": "Si6–O14", "group": "O(P)", "length_ang": 1.763, "bond_order": 0.52, "charge": -0.98, "hydrogen_bonds_accepted": 0, "angle_from_the_leaving_atom": 96}]}, {"point": "saddle 2", "what": "Between the two ends of its descents, Si6–O5 breaks, H27 moves from O13 to O5, H28 moves from O17 to O16, H31 moves from O16 to O12 and H33 moves from O8 to O17.", "unstable_mode_per_cm": "592i", "that_mode_mostly_changes": ["O13–H27", "O5–H27"], "free_energy_at_25_C_kJ_per_mol": {"PBE0-D3(BJ)": 63.1, "r²SCAN-D4": 57.0, "LC-ωPBE-D3(BJ)": 68.2}, "energy_without_thermal_terms_by_ωB97M-V_kJ_per_mol": 5.2, "centre": "Si6", "centre's_charge": 1.89, "centre's_neighbours": [{"atoms": "Si6–O5", "group": "OH(Si), which leaves", "length_ang": 1.923, "bond_order": 0.39, "charge": -0.91, "hydrogen_bonds_accepted": 0}, {"atoms": "Si6–O7", "group": "OH", "length_ang": 1.657, "bond_order": 0.74, "charge": -0.91, "hydrogen_bonds_accepted": 0, "angle_from_the_leaving_atom": 89}, {"atoms": "Si6–O8", "group": "OH", "length_ang": 1.739, "bond_order": 0.57, "charge": -0.84, "hydrogen_bonds_accepted": 1, "angle_from_the_leaving_atom": 178}, {"atoms": "Si6–O9", "group": "OH", "length_ang": 1.667, "bond_order": 0.7, "charge": -0.89, "hydrogen_bonds_accepted": 0, "angle_from_the_leaving_atom": 85}, {"atoms": "Si6–O14", "group": "O(P)", "length_ang": 1.683, "bond_order": 0.63, "charge": -0.98, "hydrogen_bonds_accepted": 0, "angle_from_the_leaving_atom": 88}], "other_changing_bonds": [{"atoms": "O5–H27", "length_ang": 1.166, "bond_order": 0.45}, {"atoms": "O8–H33", "length_ang": 1.412, "bond_order": 0.25}, {"atoms": "O13–H27", "length_ang": 1.249, "bond_order": 0.37}, {"atoms": "O16–H28", "length_ang": 1.436, "bond_order": 0.24}, {"atoms": "O17–H28", "length_ang": 1.061, "bond_order": 0.59}, {"atoms": "O17–H33", "length_ang": 1.065, "bond_order": 0.58}]}, {"point": "the products' complex", "molecules": "SiH₅PO₇ + SiH₄O₄ + 4 H₂O", "free_energy_at_25_C_kJ_per_mol": {"PBE0-D3(BJ)": 3.5, "r²SCAN-D4": 2.7, "LC-ωPBE-D3(BJ)": 14.9}, "energy_without_thermal_terms_by_ωB97M-V_kJ_per_mol": -60.7, "centre": "Si6", "centre's_charge": 1.96, "centre's_neighbours": [{"atoms": "Si6–O5", "group": "OH(Si), which leaves", "length_ang": 5.03, "bond_order": 0, "charge": -0.94, "hydrogen_bonds_accepted": 0}, {"atoms": "Si6–O7", "group": "OH", "length_ang": 1.63, "bond_order": 0.76, "charge": -0.91, "hydrogen_bonds_accepted": 0}, {"atoms": "Si6–O8", "group": "OH", "length_ang": 1.627, "bond_order": 0.77, "charge": -0.91, "hydrogen_bonds_accepted": 1}, {"atoms": "Si6–O9", "group": "OH", "length_ang": 1.617, "bond_order": 0.8, "charge": -0.94, "hydrogen_bonds_accepted": 0}, {"atoms": "Si6–O14", "group": "O(P)", "length_ang": 1.655, "bond_order": 0.64, "charge": -0.98, "hydrogen_bonds_accepted": 0}]}], "barrier": {"at_25_C_kJ_per_mol": {"ωB97M-V": 75.0, "LC-ωPBE-D3(BJ)": 68.2, "ωB97M-V in C-PCM": 76.2}, "range_over_the_methods_kJ_per_mol": 15.8, "that_range_as_percent_of_ωB97M-V's_barrier": 21, "by_ωB97M-V_it_runs": "from the separate reactants to saddle 2", "its_parts_by_ωB97M-V_kJ_per_mol": {"energy_in_a_vacuum": -30.8, "the_continuum": 35.9, "zero_point_energy": 4.7, "thermal_enthalpy": -7.5, "minus_T_times_entropy": 72.6}, "the_same_rise_by_the_structures'_B3LYP-D4_kJ_per_mol": 60.9}, "rates": [{"celsius": 25, "barrier_by_ωB97M-V_kJ_per_mol": 75.0, "log10_of_the_rate_per_second_with_1_mol_per_L_of_etchant": {"ωB97M-V": -0.3, "PBE0-D3(BJ)": 1.5, "r²SCAN-D4": 2.2, "LC-ωPBE-D3(BJ)": 0.8, "ωB97M-V in C-PCM": -0.6}, "log10_of_the_dilute_rate_constant_from_the_separate_reactants_by_ωB97M-V_L_per_mol_s": -0.3}, {"celsius": 80, "barrier_by_ωB97M-V_kJ_per_mol": 88.4, "log10_of_the_rate_per_second_with_1_mol_per_L_of_etchant": {"ωB97M-V": -0.2, "PBE0-D3(BJ)": 1.6, "r²SCAN-D4": 2.5, "LC-ωPBE-D3(BJ)": 0.8, "ωB97M-V in C-PCM": -0.4}}, {"celsius": 160, "barrier_by_ωB97M-V_kJ_per_mol": 108.0, "log10_of_the_rate_per_second_with_1_mol_per_L_of_etchant": {"ωB97M-V": -0.1, "PBE0-D3(BJ)": 1.4, "r²SCAN-D4": 2.1, "LC-ωPBE-D3(BJ)": 0.8, "ωB97M-V in C-PCM": -0.2}}], "another_path": {"mechanism": "associative: the centre takes a new group, and the bond breaks afterwards", "points": ["the reactants' complex", {"point": "saddle 3", "what": "Between the two ends of its descents, Si6–O14 forms.", "unstable_mode_per_cm": "135i", "that_mode_mostly_changes": ["Si6–O14"], "free_energy_at_25_C_kJ_per_mol": {"ωB97M-V": 50.4, "PBE0-D3(BJ)": 47.3, "r²SCAN-D4": 43.1, "LC-ωPBE-D3(BJ)": 51.8}, "energy_without_thermal_terms_by_ωB97M-V_kJ_per_mol": -26.1, "centre": "Si6", "centre's_charge": 1.91, "centre's_neighbours": [{"atoms": "Si6–O5", "group": "O(Si), which leaves", "length_ang": 1.632, "bond_order": 0.7, "charge": -1.01, "hydrogen_bonds_accepted": 0}, {"atoms": "Si6–O7", "group": "OH", "length_ang": 1.686, "bond_order": 0.68, "charge": -0.94, "hydrogen_bonds_accepted": 0, "angle_from_the_leaving_atom": 101}, {"atoms": "Si6–O8", "group": "OH", "length_ang": 1.664, "bond_order": 0.7, "charge": -0.88, "hydrogen_bonds_accepted": 1, "angle_from_the_leaving_atom": 115}, {"atoms": "Si6–O9", "group": "OH", "length_ang": 1.658, "bond_order": 0.71, "charge": -0.87, "hydrogen_bonds_accepted": 1, "angle_from_the_leaving_atom": 117}, {"atoms": "Si6–O14", "group": "O(P)", "length_ang": 2.238, "bond_order": 0.23, "charge": -1.0, "hydrogen_bonds_accepted": 0, "angle_from_the_leaving_atom": 84}]}, {"point": "intermediate 2", "what": "an adduct", "molecules": "Si₂H₉PO₁₁ + 4 H₂O", "free_energy_at_25_C_kJ_per_mol": {"ωB97M-V": 46.6, "PBE0-D3(BJ)": 38.9, "r²SCAN-D4": 35.3, "LC-ωPBE-D3(BJ)": 43.3}, "energy_without_thermal_terms_by_ωB97M-V_kJ_per_mol": -29.4, "centre": "Si6", "centre's_charge": 1.89, "centre's_neighbours": [{"atoms": "Si6–O5", "group": "O(Si), which leaves", "length_ang": 1.658, "bond_order": 0.66, "charge": -1.02, "hydrogen_bonds_accepted": 0}, {"atoms": "Si6–O7", "group": "OH", "length_ang": 1.73, "bond_order": 0.62, "charge": -0.96, "hydrogen_bonds_accepted": 0, "angle_from_the_leaving_atom": 96}, {"atoms": "Si6–O8", "group": "OH", "length_ang": 1.687, "bond_order": 0.67, "charge": -0.88, "hydrogen_bonds_accepted": 1, "angle_from_the_leaving_atom": 117}, {"atoms": "Si6–O9", "group": "OH", "length_ang": 1.68, "bond_order": 0.68, "charge": -0.87, "hydrogen_bonds_accepted": 1, "angle_from_the_leaving_atom": 119}, {"atoms": "Si6–O14", "group": "O(P)", "length_ang": 1.89, "bond_order": 0.41, "charge": -0.97, "hydrogen_bonds_accepted": 0, "angle_from_the_leaving_atom": 90}]}, {"point": "saddle 4", "what": "Between the two ends of its descents, Si6–O5 breaks and H27 moves from O13 to O5.", "unstable_mode_per_cm": "673i", "that_mode_mostly_changes": ["O13–H27", "O5–H27"], "free_energy_at_25_C_kJ_per_mol": {"ωB97M-V": 75.7, "PBE0-D3(BJ)": 63.1, "r²SCAN-D4": 57.6, "LC-ωPBE-D3(BJ)": 69.1}, "energy_without_thermal_terms_by_ωB97M-V_kJ_per_mol": -5.5, "centre": "Si6", "centre's_charge": 1.88, "centre's_neighbours": [{"atoms": "Si6–O5", "group": "OH(Si), which leaves", "length_ang": 1.917, "bond_order": 0.41, "charge": -0.92, "hydrogen_bonds_accepted": 0}, {"atoms": "Si6–O7", "group": "OH", "length_ang": 1.657, "bond_order": 0.74, "charge": -0.9, "hydrogen_bonds_accepted": 0, "angle_from_the_leaving_atom": 89}, {"atoms": "Si6–O8", "group": "OH", "length_ang": 1.722, "bond_order": 0.6, "charge": -0.9, "hydrogen_bonds_accepted": 1, "angle_from_the_leaving_atom": 176}, {"atoms": "Si6–O9", "group": "OH", "length_ang": 1.684, "bond_order": 0.66, "charge": -0.85, "hydrogen_bonds_accepted": 2, "angle_from_the_leaving_atom": 85}, {"atoms": "Si6–O14", "group": "O(P)", "length_ang": 1.691, "bond_order": 0.61, "charge": -0.98, "hydrogen_bonds_accepted": 0, "angle_from_the_leaving_atom": 88}], "other_changing_bonds": [{"atoms": "O5–H27", "length_ang": 1.192, "bond_order": 0.42}, {"atoms": "O13–H27", "length_ang": 1.219, "bond_order": 0.4}]}, "the products' complex"], "barrier_at_25_C_kJ_per_mol": {"ωB97M-V": 75.7, "PBE0-D3(BJ)": 64.7, "r²SCAN-D4": 61.0, "LC-ωPBE-D3(BJ)": 69.1, "ωB97M-V in C-PCM": 76.9}}, "net_reaction": {"about": "That bond's reaction with the neutral reagent, between separate molecules in the continuum with no explicit water, each at 1 mol/L but for water, which is pure. Against eight measured equilibria, ωB97M-V's net reactions are 28 kJ/mol (109%) too favourable for the four in which HF replaces a borate's OH, and 6 (47%) off on average for the rest.", "smiles": "O=P(O)(O)O + O[Si](O)(O)O[Si](O)(O)O >> O=P(O)(O)O[Si](O)(O)O + O[Si](O)(O)O", "free_energy_at_25_C_kJ_per_mol": {"ωB97M-V": 7.5, "PBE0-D3(BJ)": 7.2, "r²SCAN-D4": 7.6, "LC-ωPBE-D3(BJ)": 7.4, "CCSD(T)": 7.5}, "energy_without_thermal_terms_by_ωB97M-V_kJ_per_mol": 7.2}, "other_saddles_or_held_points": {"about": "These are the structures' own B3LYP-D4 energies, with no thermal terms, above the reactants' complex. None is on the paths above.", "list": [{"between": ["the products' complex", "an adduct"], "is_a_saddle": true, "energy_kJ_per_mol": 79.6, "changing_bonds_ang": ["O–Si 2.22"]}, {"between": ["intermediate 2", "an adduct"], "is_a_saddle": true, "energy_kJ_per_mol": 87.4, "changing_bonds_ang": ["O–H 1.18", "O–H 1.23"]}]}, "starts_in_the_search": 9352, "series": ["Si–OSi(OH)₃, with OH or F on the centre, in which what changes is the number of F groups on the centre", "Si(OH)–OSi(OH)₃, with OH or OSi(OH)₃ on the centre, in which what changes is the number of OSi(OH)₃ groups on the centre", "Si(OH)₃ bound to another Si through O, in which what changes is the group that leaves", "Si(OH)₃ bound to a glass's dopant through O, in which what changes is the group that leaves", "Si–OSi(OH)₃, with OH or CH₃ on the centre, in which what changes is the number of CH₃ groups on the centre", "M(OH)₃–OM(OH)₃, in which what changes is the element M", "M(OH)₃–OSi(OH)₃, in which what changes is the element M", "Si(OH)₃–OSi(OH)₃ with each etchant"], "structures_ang": {"the separate cluster": ["O -1.557 0.473 2.389", "Si -0.546 -0.387 1.442", "O -1.241 -1.705 0.764", "O 0.661 -0.760 2.476", "O -0.027 0.503 0.187", "Si 0.542 0.548 -1.333", "O -0.601 0.223 -2.450", "O 1.672 -0.627 -1.416", "O 1.112 2.045 -1.658", "H -2.380 0.815 2.008", "H -1.608 -2.391 1.341", "H 1.400 -1.299 2.157", "H -1.300 0.872 -2.620", "H 2.145 -0.771 -2.250", "H 1.728 2.463 -1.038"], "the reactants' complex": ["O 2.226 0.783 0.197", "Si 1.251 1.671 -0.762", "O 2.161 2.662 -1.682", "O 0.189 2.467 0.208", "O 0.441 0.751 -1.825", "Si -0.801 -0.261 -2.132", "O -0.477 -1.771 -1.632", "O -2.173 0.327 -1.450", "O -0.947 -0.232 -3.756", "O 1.079 -0.653 2.165", "P 0.699 -2.092 1.848", "O 0.409 -2.890 3.200", "O 1.947 -2.849 1.249", "O -0.528 -2.270 0.994", "O -2.457 -0.443 1.129", "O 3.031 -1.696 -0.821", "O -2.121 3.062 -0.912", "O -0.728 1.102 2.264", "H 1.829 0.276 0.958", "H 2.761 3.291 -1.253", "H -0.654 2.809 -0.221", "H -0.469 -1.977 -0.657", "H -2.388 0.042 -0.524", "H -1.649 -0.754 -4.171", "H 0.014 0.371 2.327", "H 1.094 -2.793 3.884", "H 2.364 -2.422 0.426", "H -3.295 -0.714 1.534", "H -1.846 -1.233 1.150", "H 2.852 -0.756 -0.595", "H 2.491 -1.871 -1.608", "H -2.089 3.610 -1.712", "H -2.287 2.145 -1.228", "H -0.406 1.713 1.525", "H -1.525 0.594 1.880"], "saddle 1": ["O 2.051 0.943 0.227", "Si 0.616 1.420 -0.382", "O -0.321 2.142 0.735", "O 0.893 2.509 -1.591", "O -0.146 0.229 -1.187", "Si -0.885 -1.216 -1.078", "O -1.311 -1.343 -2.716", "O 0.018 -2.581 -0.957", "O -2.387 -1.227 -0.368", "O -2.481 -0.970 2.260", "P -0.911 -0.766 2.424", "O -0.565 -1.836 3.542", "O -0.606 0.629 2.932", "O -0.236 -1.103 1.115", "O 1.968 -1.650 4.256", "O 2.112 0.786 2.961", "O 0.642 1.935 -4.208", "O -1.353 0.481 -4.450", "H 2.140 0.871 1.211", "H -0.471 1.654 1.591", "H 1.415 3.301 -1.396", "H -1.671 -2.183 -3.034", "H 0.336 -2.732 -0.053", "H -3.141 -1.184 -0.976", "H -0.490 1.103 -4.334", "H 0.399 -1.805 3.842", "H -2.681 -1.093 1.291", "H 2.195 -0.796 3.816", "H 2.515 -2.319 3.815", "H 2.499 1.555 3.407", "H 1.130 0.864 3.077", "H 0.778 2.153 -3.249", "H 1.443 1.463 -4.489", "H -2.146 1.029 -4.312", "H -1.348 -0.262 -3.721"], "intermediate 1": ["O 2.292 1.193 -0.324", "Si 0.953 2.001 -0.787", "O 0.414 3.006 0.381", "O 1.298 2.854 -2.145", "O -0.227 0.994 -1.258", "Si -0.858 -0.511 -1.073", "O -0.951 -0.574 -3.033", "O 0.108 -1.835 -1.176", "O -2.521 -0.580 -1.061", "O -2.779 0.995 1.208", "P -1.476 0.323 1.813", "O -1.969 -0.688 2.898", "O -0.577 1.379 2.371", "O -0.822 -0.506 0.690", "O 1.350 -2.402 1.255", "O 1.962 0.152 2.167", "O -0.745 -2.931 2.912", "O 0.449 1.240 -4.298", "H 2.290 0.811 0.590", "H 0.038 2.555 1.177", "H 2.065 3.445 -2.171", "H -0.746 -1.434 -3.435", "H 0.517 -2.111 -0.322", "H -2.958 -0.520 -1.923", "H 0.774 1.902 -3.649", "H -1.472 -1.592 2.933", "H -3.089 0.512 0.404", "H 2.134 -2.972 1.271", "H 1.646 -1.523 1.595", "H 1.138 0.617 2.441", "H 2.610 0.312 2.870", "H -0.406 -3.167 3.789", "H 0.056 -2.813 2.338", "H -0.098 1.740 -4.923", "H -0.405 0.127 -3.524"], "saddle 2": ["O 1.474 -3.818 0.508", "Si 0.482 -2.826 -0.321", "O 1.172 -2.213 -1.693", "O -0.779 -3.738 -0.766", "O -0.037 -1.571 0.624", "Si 0.991 -0.076 1.263", "O 0.553 -0.487 2.807", "O 1.901 1.314 1.779", "O 2.265 -0.828 0.493", "O -1.470 1.227 -1.663", "P -1.527 0.974 -0.109", "O -2.260 2.104 0.529", "O -2.094 -0.430 0.177", "O -0.018 0.929 0.366", "O -2.711 -2.234 -1.898", "O -0.958 4.189 1.498", "O 1.470 3.684 1.205", "O -0.674 -0.770 -3.180", "H 2.285 -3.435 0.876", "H 1.879 -1.573 -1.496", "H -1.542 -3.275 -1.211", "H 0.057 -1.315 2.881", "H 2.513 1.190 2.518", "H 3.110 -0.356 0.526", "H -0.399 -0.553 -4.084", "H 1.980 4.249 1.811", "H -1.109 -1.156 0.428", "H 0.441 3.913 1.331", "H -2.157 -1.791 -2.574", "H -2.740 -1.569 -1.178", "H -1.473 3.417 1.120", "H -1.217 4.962 0.972", "H 1.650 2.668 1.469", "H -1.126 0.470 -2.234", "H 0.068 -1.276 -2.773"], "the products' complex": ["O -1.640 -2.543 0.656", "Si -2.333 -1.938 -0.716", "O -3.740 -2.748 -0.894", "O -2.616 -0.361 -0.419", "O -1.407 -2.178 -2.029", "Si 1.044 -0.349 1.964", "O 1.952 -0.042 3.283", "O -0.393 -0.960 2.420", "O 1.728 -1.324 0.872", "O 0.888 3.279 0.007", "P -0.014 2.083 0.404", "O -1.113 2.724 1.307", "O -0.576 1.307 -0.744", "O 0.875 1.170 1.327", "O -2.644 0.825 2.152", "O 0.544 -0.351 -2.522", "O 3.103 2.565 -1.008", "O 2.912 -0.160 -1.223", "H -1.325 -3.460 0.663", "H -4.267 -2.601 -1.693", "H -1.872 0.285 -0.571", "H 2.186 -0.772 3.876", "H -0.852 -1.581 1.795", "H 2.252 -0.930 0.121", "H 2.146 -0.288 -1.841", "H -1.782 2.031 1.669", "H -0.664 -1.551 -2.237", "H -1.953 0.234 2.517", "H -2.873 0.386 1.303", "H 0.170 0.357 -1.937", "H 0.485 -0.007 -3.426", "H 3.083 1.579 -1.111", "H 3.239 2.917 -1.902", "H 1.791 3.017 -0.436", "H 3.666 -0.614 -1.628"], "saddle 3": ["O 3.315 0.848 1.651", "Si 2.044 0.125 0.918", "O 1.866 -1.374 1.523", "O 2.273 0.075 -0.711", "O 0.779 1.085 1.199", "Si -0.774 1.350 1.625", "O -0.586 2.065 3.140", "O -1.648 -0.008 2.028", "O -1.550 2.637 0.924", "O -0.995 -0.695 -2.625", "P -0.954 0.645 -1.826", "O -1.969 1.557 -2.579", "O 0.439 1.338 -2.089", "O -1.234 0.450 -0.372", "O -0.608 -2.398 1.170", "O -3.398 2.961 -1.007", "O -0.038 -2.739 -1.493", "O 2.708 -2.335 -1.794", "H 4.205 0.499 1.496", "H 0.997 -1.838 1.402", "H 2.488 -0.800 -1.133", "H 0.077 1.671 3.724", "H -1.850 -0.055 2.976", "H -1.581 3.409 1.511", "H -0.589 -1.531 -2.152", "H -2.584 2.130 -1.980", "H 1.200 0.885 -1.610", "H -0.895 -3.128 1.738", "H -1.113 -1.600 1.464", "H -2.815 2.841 -0.214", "H -4.234 2.521 -0.787", "H 0.941 -2.677 -1.556", "H -0.254 -2.657 -0.533", "H 3.330 -2.902 -1.310", "H 3.007 -2.354 -2.718"], "intermediate 2": ["O 3.326 0.905 1.610", "Si 2.064 0.133 0.908", "O 1.938 -1.361 1.540", "O 2.296 0.048 -0.725", "O 0.776 1.056 1.169", "Si -0.849 1.267 1.425", "O -0.681 1.948 3.007", "O -1.720 -0.086 1.932", "O -1.596 2.668 0.876", "O -1.044 -0.662 -2.483", "P -0.933 0.709 -1.774", "O -1.929 1.637 -2.508", "O 0.478 1.337 -2.049", "O -1.202 0.566 -0.294", "O -0.530 -2.423 1.227", "O -3.408 3.021 -1.028", "O -0.054 -2.687 -1.437", "O 2.687 -2.375 -1.799", "H 4.222 0.574 1.449", "H 1.074 -1.839 1.447", "H 2.503 -0.835 -1.135", "H 0.006 1.537 3.549", "H -1.862 -0.080 2.890", "H -1.607 3.359 1.556", "H -0.602 -1.513 -2.023", "H -2.584 2.209 -1.925", "H 1.241 0.848 -1.594", "H -0.819 -3.165 1.780", "H -1.077 -1.640 1.494", "H -2.833 2.922 -0.220", "H -4.242 2.570 -0.818", "H 0.925 -2.647 -1.535", "H -0.236 -2.640 -0.466", "H 3.294 -2.962 -1.320", "H 2.976 -2.403 -2.725"], "saddle 4": ["O 1.590 -3.072 -2.447", "Si 0.613 -2.558 -1.242", "O -0.894 -3.085 -1.553", "O 1.275 -3.146 0.127", "O 0.567 -0.908 -1.117", "Si 1.596 0.360 -0.113", "O 2.852 0.154 -1.175", "O 2.470 1.449 0.895", "O 1.289 -0.648 1.200", "O -0.693 2.789 -2.386", "P -0.947 1.737 -1.223", "O -1.945 2.346 -0.297", "O -1.321 0.378 -1.840", "O 0.435 1.521 -0.515", "O -1.375 -0.787 1.984", "O -1.564 1.737 2.178", "O -2.724 -1.488 -0.332", "O 0.795 2.621 2.677", "H 1.286 -2.986 -3.363", "H -1.645 -2.629 -1.097", "H 1.377 -2.451 0.814", "H 2.666 -0.369 -1.967", "H 2.947 2.149 0.428", "H 1.751 -0.377 2.009", "H 1.107 2.404 3.569", "H -1.755 2.032 1.220", "H -0.401 -0.370 -1.558", "H -3.684 -1.618 -0.369", "H -0.436 -0.864 1.700", "H -1.906 -1.069 1.201", "H -1.515 0.697 2.136", "H -0.620 2.078 2.406", "H -2.526 -0.711 -0.898", "H -0.118 2.473 -3.105", "H 1.454 2.210 2.054"]}, "run_times": ["search by a learned potential (OrbMol-v2) plus a model of solvation (35 atoms): 926 s on 32 vCPUs (AMD EPYC).", "convergence of saddles, with the descents to their ends, by B3LYP-D4 in C-PCM water, in PySCF, 6 runs (35 atoms): 1,109 to 1,803 s each on 16 vCPUs (AMD EPYC, Intel Xeon).", "relaxation of the lowest candidates by B3LYP-D4 in C-PCM water, in PySCF, 5 runs (35 atoms): 306 to 1,363 s each on 16 vCPUs (AMD EPYC, Intel Xeon).", "vibrations by B3LYP-D4 in C-PCM water, in PySCF, 16 runs (35 atoms): 734 to 1,433 s each on 32 vCPUs (AMD EPYC, Intel Xeon).", "def2-TZVPD single points in PySCF, in four functionals in SMD water, and in ωB97M-V also in C-PCM and a vacuum, 11 runs (35 atoms): 682 to 1,429 s each on 16 vCPUs (AMD EPYC, Intel Xeon).", "search by a learned potential (OrbMol-v2) plus a model of solvation, 3 runs (14 to 20 atoms): 152 to 636 s each on 16 vCPUs (AMD EPYC, Intel Xeon).", "relaxation of the lowest candidates by B3LYP-D4 in C-PCM water, in PySCF, 3 runs (14 to 20 atoms): 173 to 308 s each on 8 vCPUs (AMD EPYC, Intel Xeon).", "vibrations by B3LYP-D4 in C-PCM water, in PySCF, 3 runs (14 to 20 atoms): 172 to 343 s each on 16 vCPUs (AMD EPYC).", "search by a learned potential (OrbMol-v2) plus a model of solvation, 2 runs (8 to 9 atoms): 161 to 208 s each on 4 vCPUs (AMD EPYC).", "relaxation of the lowest candidates by B3LYP-D4 in C-PCM water, in PySCF, 2 runs (8 to 9 atoms): 57 to 66 s each on 4 vCPUs (AMD EPYC).", "vibrations by B3LYP-D4 in C-PCM water, in PySCF, 2 runs (8 to 9 atoms): 62 to 79 s each on 4 vCPUs (AMD EPYC).", "def2-TZVPD single points in PySCF, in four functionals in SMD water, and in ωB97M-V also in C-PCM and a vacuum, 5 runs (8 to 20 atoms): 118 to 464 s each on 4 vCPUs (AMD EPYC, Intel Xeon)."]}